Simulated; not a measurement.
{"formula": "CoZrF6", "space_group": "R-3", "property": "pair of antisites", "of": {"defect": "Co and Zr on each other's sites", "charge": 0}, "method": {"name": "r²SCAN+U (U = 2.3 eV on Co) supercell, relaxed in a fixed cell", "program": "dft", "known_error": "It wasn't checked against measurement; in our tests larger cells changed it by up to 0.52 eV, and may change it by more where the two atoms aren't neighbours or leave their sites."}, "notes": ["Two nearby atoms of unlike elements, from among Co and Zr, were exchanged in an antiferromagnetic supercell of 64 atoms that repeats every 11.0 Å, and all atoms were relaxed in the fixed cell.", "Only the neutral defect was calculated, though in a crystal with a gap a charged one may cost less.", "The remaining notes are on the crystal's structure and ground state.", "In our tests on five chlorides and bromides, the gap in r²SCAN with a U was up to 1.5 eV too narrow. We have tested no fluoride, whose gap may be several eV too narrow.", "r²SCAN+U can choose the wrong magnetic order, or give one to a crystal that really has none."], "caution": "Some of these results are doubtful; see the notes after them.", "values": {"energy_to_exchange_two_nearby_atoms_eV": 2.55}, "structure": {"cell": {"a": 5.481, "c": 13.91}, "sites": [["Co", "3a", 0, 0, 0], ["Zr", "3b", 0, 0, 0.5], ["F", "18f", -0.0029, 0.4075, 0.7498]], "relaxed_in": "r²SCAN+U (U = 2.3 eV on Co)", "starting_structure": "a measured one from the Crystallography Open Database"}, "ground_state": {"method": "r²SCAN+U", "program": "dft", "energy_above_hull_meV_per_atom": 21, "magnetic_order": "antiferromagnetic"}, "notes_on_the_results": {"notes": ["The pair is Co–Zr (3.92 Å), whose exchange takes 2.55 eV.", "The mean distance to the atoms that were nearest to each site goes from 2.03 to 2.02 Å with Zr on Co's site (6 F, which end at 1.91 to 2.09 Å) and from 2.02 to 2.07 Å with Co on Zr's site (6 F, which end at 2.02 to 2.26 Å).", "The exchanged atoms' moments: Co +2.6 μB, against +2.7 on its own site. Each is counted in a sphere whose size follows the atom's shortest bond, so part of a change can come from that. The crystal's gap in r²SCAN+U is 4.00 eV, and the swap leaves 9.0 electrons in it, about 0.5 eV above the valence band (from 0.3 to 0.8 eV in this cell), and 2.0 electrons in it, about 1.5 eV above the valence band. Its empty levels lie down to about 0.2 eV under the conduction band, and further filled levels lie up to about 0.3 eV above the valence band.", "With a U, electrons can settle in several states. Those beside the swap weren't fully searched, and no start moved an electron between atoms, so a lower state may have been missed.", "A learned potential (PET-OMat) gave DFT its first guess, and found no other low minimum by pushing the atoms around this pair, leaving aside any in which it goes back."]}, "run_times": {"this_property": ["The learned potential PET-OMat, relaxations of a supercell with an antisite pair (64 atoms, 1 defect position): 63 s on 16 vCPUs (AMD EPYC).", "r²SCAN+U relaxation in a fixed cell, 2 runs (64 atoms, 9 k-points, spin-polarised, 5 steps): 79 s to 4.0 min each on 16 vCPUs (AMD EPYC).", "r²SCAN+U single point, 5 runs (spin-polarised): from 10 s (16 atoms, 64 k-points) to 3.1 min (64 atoms, 9 k-points) on 16 vCPUs (AMD EPYC), summing to 7.9 min.", "r²SCAN+U single point (16 atoms, 36 k-points, spin-polarised): 18 s on 4 vCPUs (AMD EPYC).", "Together these used 3.8 vCPU-hours.", "Its runs, timed or not, include those on the perfect crystal."]}}